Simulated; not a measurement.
{"material": "amorphous Hf₀.₈Sc₀.₂O₁.₉ on monolayer WSe₂", "family": "amorphous insulators on monolayer channels", "design": {"channel": "WSe2", "host": "Hf", "guest": "Sc", "share": 0.2, "nitrogen": 0}, "what": "one periodic stack of amorphous Hf₀.₈Sc₀.₂O₁.₉ and monolayer WSe₂, with two interfaces", "formula": "Hf32Sc8W12H8O80Se24", "method": "A stack is periodic, with one perfect trigonal prismatic sheet of 12 formula units between the two faces of a film of the insulator. The film was melted and quenched alone by the learned potential PET-MAD, with every mass set to 25 u, and four hydrogens on each face, which extra anions balance (two H₂O in an oxide). Restraints kept it within 21 Å, the anions apart, and each hydrogen on an anion near its face. That potential, with D3's dispersion, laid the sheet on the film and set the stack's height. Then r²SCAN+rVV10 relaxed its atoms for up to about eight steps at Γ, and r²SCAN at one other k-point lined up the sheet and the film's middle by the potentials at their atoms. The insulator's edges are medians over 6 cells of the glass alone, which PET-MAD quenched and r²SCAN relaxed. They are from PBE0 with 1/ε∞ of exact exchange, in one snapshot of PET-MAD's zero-point and 300 K vibrations. The sheet is cut from the 2H crystal, as r²SCAN+rVV10 relaxes that. Its edges are the free sheet's in HSE06, each moved as spin–orbit coupling moves r²SCAN's. The code is our DFT code, but for the crystal, the spin–orbit shifts and the glass's ε∞, which are VASP's.", "check_against_measurements": {"summary": "This method failed its check, against 20 barriers for holes by photoemission on MoS₂ and WS₂ of one or more layers. A change of insulator was 1.31 eV off (root mean square), where 0.5 was allowed and predicting no change gives 1.28. The values were 1.0 eV off, and the worst, one each of TiO₂ and ZnO, 2.5 eV. Three changes of channel on silica were 0.95 eV off, against 0.57. Six conduction edges by internal photoemission were from 0.4 eV too low to 1.4 eV too high. These figures are from before hydrogen was tethered to the anions in the melt. The channel's gap, which the barrier for electrons subtracts, is unchecked, as are the density, the permittivity and the bonds.", "properties": {}}, "caveats": ["The barriers rest on the dipoles of the film's faces, which the potential and the assumed amount of hydrogen set, and the standard errors leave that out. The potential feels no long-range field, and nothing keeps a film unpolarised. So a stack's barriers are for the film's middle, between faces whose own can differ by 2 eV. An insulator that is grown on a sheet may meet it quite differently, and its screening of the sheet's gap isn't included.", "A stack has a gap if r²SCAN gives it over 0.3 eV at its one k-point. The others are averaged in, and the mean is unsound if they are the majority.", "By our own rule, a cell is partly crystallised if its cations' strongest Bragg peak is over half a perfect crystal's. Glassy ones have 0.15 to 0.4 of it, and some lie between.", "The hybrid's gaps of these glasses can miss those of real films by about 2 eV either way. Silica's is 9.9 eV against a measured 8.9 (Afanas'ev and Stesmans, 2000).", "The quick quench leaves defects in some films, such as molecules of water, or silicon with under four anions."], "this_stack": {"electron_barrier_ev": 2.085, "hole_barrier_ev": 2.384, "r2scan_gap_at_one_k_point_ev": 2.258}, "mean_of_all_stacks": {"electron_barrier_ev": 1.656, "hole_barrier_ev": 2.814, "percent_with_a_gap": 100.0}, "partly_crystallised": false, "strongest_bragg_peak_of_the_cations": 0.291, "closest_pair_across_without_hydrogen": {"atoms": "Se–O", "angstrom": 2.99}, "hydrogens_on_no_anion": 0, "quench_ps": 14.1, "structure_from_learned_potential": {"lattice_angstrom": [[11.424, 0.0, 0.0], [-5.712, 9.894, 0.0], [0.0, 0.0, 22.635]], "sites_fractional": [["W", 0.1486, 0.6518, 0.0674], ["Se", 0.8165, 0.3188, 0.9937], ["Se", 0.8148, 0.3172, 0.1409], ["W", 0.3145, 0.9837, 0.0663], ["Se", 0.9814, 0.6509, 0.9941], ["Se", 0.9824, 0.6518, 0.1411], ["W", 0.1488, 0.1515, 0.0671], ["Se", 0.8156, 0.8179, 0.9941], ["Se", 0.8173, 0.8175, 0.1405], ["W", 0.3157, 0.4853, 0.0675], ["Se", 0.9823, 0.152, 0.9939], ["Se", 0.983, 0.1519, 0.1409], ["W", 0.4816, 0.8171, 0.0668], ["Se", 0.149, 0.4861, 0.9946], ["Se", 0.149, 0.4855, 0.1411], ["W", 0.4799, 0.317, 0.0671], ["Se", 0.1483, 0.9849, 0.993], ["Se", 0.1499, 0.985, 0.1404], ["W", 0.6489, 0.6514, 0.0678], ["Se", 0.3146, 0.3186, 0.9936], ["Se", 0.3149, 0.3179, 0.1409], ["W", 0.8174, 0.985, 0.0674], ["Se", 0.4833, 0.651, 0.9939], ["Se", 0.4824, 0.6521, 0.141], ["W", 0.6498, 0.1522, 0.0664], ["Se", 0.3154, 0.8172, 0.9931], ["Se", 0.3153, 0.8182, 0.1399], ["W", 0.8157, 0.484, 0.0679], ["Se", 0.4821, 0.1513, 0.9931], ["Se", 0.4814, 0.1505, 0.1387], ["W", 0.9831, 0.8184, 0.0671], ["Se", 0.6475, 0.4825, 0.9957], ["Se", 0.6472, 0.483, 0.1406], ["W", 0.9823, 0.3186, 0.0675], ["Se", 0.6501, 0.9843, 0.9938], ["Se", 0.6491, 0.9848, 0.1394], ["O", 0.6253, 0.2416, 0.8098], ["O", 0.8077, 0.3341, 0.604], ["O", 0.4141, 0.0706, 0.7511], ["Hf", 0.7283, 0.14, 0.5706], ["O", 0.9041, 0.9296, 0.5322], ["O", 0.307, 0.8854, 0.3626], ["O", 0.1612, 0.4375, 0.5172], ["O", 0.1511, 0.8942, 0.715], ["Sc", 0.4091, 0.2777, 0.5524], ["Hf", 0.5754, 0.8544, 0.6526], ["O", 0.7636, 0.6363, 0.8814], ["O", 0.5693, 0.2548, 0.2762], ["Sc", 0.9068, 0.0258, 0.642], ["O", 0.4963, 0.4376, 0.3614], ["Sc", 0.03, 0.9186, 0.7928], ["O", 0.6739, 0.6999, 0.4958], ["O", 0.8323, 0.9696, 0.4136], ["Hf", 0.2855, 0.8565, 0.764], ["O", 0.596, 0.6987, 0.6122], ["O", 0.7458, 0.6033, 0.6512], ["Hf", 0.8, 0.2248, 0.3995], ["O", 0.0136, 0.0103, 0.7192], ["Hf", 0.4187, 0.6674, 0.7679], ["O", 0.4002, 0.6528, 0.6759], ["O", 0.927, 0.1751, 0.7053], ["O", 0.524, 0.3542, 0.6889], ["Hf", 0.5621, 0.6032, 0.4236], ["O", 0.2181, 0.2354, 0.5159], ["Hf", 0.2168, 0.2951, 0.8149], ["O", 0.0527, 0.1147, 0.8221], ["O", 0.7085, 0.2887, 0.4702], ["O", 0.2112, 0.2935, 0.3905], ["O", 0.1615, 0.5907, 0.3957], ["O", 0.9972, 0.955, 0.3241], ["O", 0.6107, 0.3929, 0.5702], ["O", 0.7113, 0.9471, 0.5826], ["Hf", 0.6813, 0.9197, 0.3521], ["O", 0.2604, 0.4763, 0.7721], ["Hf", 0.9341, 0.3385, 0.6728], ["O", 0.1863, 0.6858, 0.7186], ["O", 0.5571, 0.713, 0.8374], ["Hf", 0.2287, 0.656, 0.6346], ["O", 0.8317, 0.3947, 0.3561], ["Hf", 0.1227, 0.5109, 0.8206], ["O", 0.475, 0.8702, 0.7448], ["O", 0.0711, 0.7624, 0.4407], ["Hf", 0.9576, 0.7135, 0.6812], ["O", 0.1009, 0.0316, 0.4328], ["O", 0.3749, 0.5805, 0.4263], ["O", 0.9763, 0.3916, 0.7651], ["O", 0.8403, 0.8752, 0.8178], ["O", 0.9885, 0.7248, 0.3319], ["O", 0.2338, 0.708, 0.546], ["O", 0.6697, 0.4742, 0.785], ["Hf", 0.4483, 0.0694, 0.3278], ["O", 0.7295, 0.2785, 0.7118], ["O", 0.9369, 0.2072, 0.5952], ["Hf", 0.2055, 0.0811, 0.6775], ["O", 0.5071, 0.4155, 0.4729], ["Sc", 0.5333, 0.1076, 0.4619], ["O", 0.3252, 0.0955, 0.6076], ["Sc", 0.0066, 0.1079, 0.3762], ["O", 0.9281, 0.8453, 0.6331], ["Hf", 0.9782, 0.5875, 0.3914], ["O", 0.8299, 0.1171, 0.3337], ["Hf", 0.8024, 0.4096, 0.7846], ["Hf", 0.1035, 0.0292, 0.5194], ["O", 0.7407, 0.5703, 0.2776], ["O", 0.984, 0.2746, 0.4203], ["O", 0.1255, 0.4487, 0.6414], ["Hf", 0.8379, 0.763, 0.3051], ["Hf", 0.0507, 0.6816, 0.5239], ["Hf", 0.6053, 0.0884, 0.746], ["O", 0.2854, 0.7061, 0.8229], ["O", 0.3896, 0.3167, 0.8413], ["O", 0.2937, 0.1043, 0.346], ["Hf", 0.3643, 0.2564, 0.4104], ["O", 0.6389, 0.0605, 0.6583], ["Hf", 0.7009, 0.4088, 0.649], ["Hf", 0.7738, 0.7365, 0.5762], ["O", 0.3995, 0.9016, 0.4759], ["Sc", 0.7308, 0.9114, 0.4871], ["O", 0.748, 0.8772, 0.2695], ["Hf", 0.8667, 0.0411, 0.7737], ["O", 0.1837, 0.8919, 0.8328], ["O", 0.9489, 0.5226, 0.8508], ["O", 0.7389, 0.9092, 0.7057], ["O", 0.3922, 0.8556, 0.6272], ["O", 0.904, 0.7212, 0.766], ["O", 0.8504, 0.6273, 0.5423], ["O", 0.5688, 0.817, 0.429], ["O", 0.0539, 0.6659, 0.6188], ["Hf", 0.716, 0.6743, 0.8021], ["O", 0.4637, 0.9745, 0.256], ["O", 0.7511, 0.547, 0.4094], ["Hf", 0.369, 0.7684, 0.4086], ["O", 0.5963, 0.0514, 0.3786], ["Hf", 0.7217, 0.4611, 0.491], ["O", 0.3712, 0.1386, 0.4823], ["O", 0.5384, 0.0973, 0.5532], ["Hf", 0.3468, 0.938, 0.5587], ["O", 0.1372, 0.3811, 0.869], ["O", 0.6921, 0.7318, 0.3597], ["Hf", 0.1539, 0.3201, 0.5811], ["Hf", 0.6573, 0.4218, 0.335], ["Hf", 0.4825, 0.2842, 0.7744], ["O", 0.1048, 0.1198, 0.6132], ["O", 0.5515, 0.6052, 0.7445], ["O", 0.3478, 0.389, 0.6091], ["O", 0.7299, 0.0907, 0.484], ["O", 0.47, 0.7882, 0.328], ["O", 0.7263, 0.0739, 0.8032], ["O", 0.8825, 0.5088, 0.7008], ["Sc", 0.1309, 0.9121, 0.3728], ["Hf", 0.1758, 0.4303, 0.4325], ["O", 0.5335, 0.2337, 0.3866], ["O", 0.9358, 0.5114, 0.4749], ["Sc", 0.5004, 0.5308, 0.6605], ["O", 0.2801, 0.2229, 0.7397], ["O", 0.149, 0.8893, 0.543], ["H", 0.5336, 0.0104, 0.2266], ["H", 0.4425, 0.822, 0.2941], ["H", 0.5756, 0.2566, 0.2338], ["H", 0.8063, 0.9603, 0.249], ["H", 0.9327, 0.5828, 0.8752], ["H", 0.5699, 0.7691, 0.8711], ["H", 0.7042, 0.5516, 0.9004], ["H", 0.2001, 0.8838, 0.8739]]}, "structure_after_r2scan": {"lattice_angstrom": [[11.424, 0.0, 0.0], [-5.712, 9.894, 0.0], [0.0, 0.0, 22.635]], "sites_fractional": [["W", 0.0664, 0.6063, 0.0604], ["Se", 0.7328, 0.273, 0.9847], ["Se", 0.7309, 0.271, 0.1328], ["W", 0.2325, 0.9388, 0.0587], ["Se", 0.9003, 0.6056, 0.987], ["Se", 0.8983, 0.6058, 0.1334], ["W", 0.0654, 0.1057, 0.0586], ["Se", 0.7326, 0.7727, 0.9846], ["Se", 0.7317, 0.7715, 0.1324], ["W", 0.2322, 0.4385, 0.0586], ["Se", 0.8996, 0.1068, 0.9844], ["Se", 0.8991, 0.1049, 0.1327], ["W", 0.3983, 0.7709, 0.0581], ["Se", 0.0645, 0.4398, 0.9865], ["Se", 0.066, 0.4383, 0.1334], ["W", 0.398, 0.2712, 0.0587], ["Se", 0.065, 0.9386, 0.9847], ["Se", 0.0656, 0.939, 0.1325], ["W", 0.5655, 0.6056, 0.0583], ["Se", 0.2321, 0.2717, 0.9848], ["Se", 0.232, 0.2719, 0.1326], ["W", 0.7338, 0.9391, 0.0582], ["Se", 0.3983, 0.6041, 0.984], ["Se", 0.3989, 0.6054, 0.1322], ["W", 0.5652, 0.1058, 0.058], ["Se", 0.2312, 0.7713, 0.985], ["Se", 0.2343, 0.7736, 0.1331], ["W", 0.7316, 0.4382, 0.0594], ["Se", 0.3983, 0.1055, 0.9843], ["Se", 0.3987, 0.1055, 0.1323], ["W", 0.8984, 0.7724, 0.0589], ["Se", 0.5644, 0.4372, 0.9856], ["Se", 0.5644, 0.4386, 0.1327], ["W", 0.8983, 0.2718, 0.0593], ["Se", 0.5659, 0.9385, 0.9843], ["Se", 0.5664, 0.9378, 0.1306], ["O", 0.6537, 0.2621, 0.8127], ["O", 0.8298, 0.3495, 0.6066], ["O", 0.4414, 0.0866, 0.755], ["Hf", 0.7514, 0.1562, 0.5734], ["O", 0.9289, 0.9441, 0.5341], ["O", 0.3303, 0.8977, 0.3677], ["O", 0.1809, 0.4496, 0.5192], ["O", 0.1776, 0.9072, 0.7184], ["Sc", 0.4346, 0.2941, 0.5556], ["Hf", 0.6013, 0.8703, 0.6548], ["O", 0.7455, 0.6152, 0.8784], ["O", 0.596, 0.2648, 0.2793], ["Sc", 0.9297, 0.0413, 0.6455], ["O", 0.518, 0.4492, 0.3651], ["Sc", 0.0557, 0.9312, 0.7977], ["O", 0.7002, 0.7119, 0.4984], ["O", 0.8553, 0.9835, 0.4167], ["Hf", 0.3132, 0.8722, 0.767], ["O", 0.6253, 0.7165, 0.6145], ["O", 0.7727, 0.6211, 0.6549], ["Hf", 0.8232, 0.2357, 0.4028], ["O", 0.0365, 0.0206, 0.7229], ["Hf", 0.4403, 0.6818, 0.7684], ["O", 0.4277, 0.6681, 0.6767], ["O", 0.9513, 0.1883, 0.7096], ["O", 0.5414, 0.3622, 0.6872], ["Hf", 0.5857, 0.6146, 0.4269], ["O", 0.2418, 0.2503, 0.518], ["Hf", 0.2445, 0.3115, 0.8171], ["O", 0.0793, 0.1296, 0.8248], ["O", 0.7292, 0.3027, 0.4723], ["O", 0.2334, 0.305, 0.3923], ["O", 0.1845, 0.6018, 0.3979], ["O", 0.0189, 0.9654, 0.3286], ["O", 0.6362, 0.413, 0.574], ["O", 0.7373, 0.9648, 0.5852], ["Hf", 0.7052, 0.932, 0.3545], ["O", 0.2833, 0.4884, 0.7731], ["Hf", 0.9577, 0.3522, 0.6756], ["O", 0.2216, 0.6999, 0.7221], ["O", 0.5873, 0.7399, 0.8342], ["Hf", 0.256, 0.6703, 0.6365], ["O", 0.8534, 0.4063, 0.3601], ["Hf", 0.1493, 0.5262, 0.8224], ["O", 0.5018, 0.8866, 0.746], ["O", 0.0937, 0.7726, 0.4437], ["Hf", 0.9822, 0.7291, 0.684], ["O", 0.1255, 0.0451, 0.4366], ["O", 0.3985, 0.5922, 0.4303], ["O", 0.0014, 0.4074, 0.7671], ["O", 0.8652, 0.8854, 0.8218], ["O", 0.0097, 0.7347, 0.3356], ["O", 0.2584, 0.7182, 0.5475], ["O", 0.6978, 0.4892, 0.7746], ["Hf", 0.4681, 0.0797, 0.3301], ["O", 0.7555, 0.2949, 0.7149], ["O", 0.9596, 0.2223, 0.5993], ["Hf", 0.2254, 0.092, 0.6803], ["O", 0.5286, 0.4257, 0.4765], ["Sc", 0.5556, 0.1215, 0.464], ["O", 0.3431, 0.1062, 0.6093], ["Sc", 0.031, 0.1212, 0.3788], ["O", 0.9578, 0.8635, 0.6349], ["Hf", 0.0022, 0.5986, 0.3947], ["O", 0.8532, 0.1285, 0.3362], ["Hf", 0.8301, 0.4281, 0.7873], ["Hf", 0.1294, 0.0438, 0.5232], ["O", 0.7607, 0.5799, 0.2814], ["O", 0.0078, 0.2873, 0.4226], ["O", 0.1496, 0.4635, 0.6436], ["Hf", 0.8589, 0.772, 0.3087], ["Hf", 0.0761, 0.6944, 0.5272], ["Hf", 0.6327, 0.1054, 0.7492], ["O", 0.3124, 0.7209, 0.8259], ["O", 0.4231, 0.3426, 0.8413], ["O", 0.3147, 0.1152, 0.349], ["Hf", 0.3852, 0.2672, 0.4137], ["O", 0.6678, 0.0774, 0.6615], ["Hf", 0.7263, 0.4258, 0.6534], ["Hf", 0.8019, 0.7525, 0.5783], ["O", 0.4265, 0.9159, 0.4795], ["Sc", 0.7544, 0.9254, 0.49], ["O", 0.7749, 0.8894, 0.2718], ["Hf", 0.8921, 0.0534, 0.7778], ["O", 0.2081, 0.9013, 0.8364], ["O", 0.9769, 0.5376, 0.8539], ["O", 0.7634, 0.9204, 0.7088], ["O", 0.4191, 0.8708, 0.6284], ["O", 0.9302, 0.7339, 0.7693], ["O", 0.8775, 0.6406, 0.547], ["O", 0.5927, 0.8295, 0.4321], ["O", 0.0881, 0.6909, 0.6228], ["Hf", 0.7359, 0.686, 0.8003], ["O", 0.4668, 0.9784, 0.2579], ["O", 0.7707, 0.5584, 0.4131], ["Hf", 0.3932, 0.7808, 0.4126], ["O", 0.6197, 0.0649, 0.3806], ["Hf", 0.7469, 0.4757, 0.4949], ["O", 0.3921, 0.1491, 0.4862], ["O", 0.5619, 0.114, 0.5563], ["Hf", 0.3711, 0.9533, 0.5609], ["O", 0.167, 0.399, 0.8712], ["O", 0.7152, 0.7446, 0.3634], ["Hf", 0.1765, 0.3347, 0.5833], ["Hf", 0.6789, 0.4317, 0.3389], ["Hf", 0.5086, 0.3003, 0.7741], ["O", 0.1278, 0.1361, 0.6166], ["O", 0.5672, 0.61, 0.7463], ["O", 0.3709, 0.4057, 0.6101], ["O", 0.7545, 0.1062, 0.4865], ["O", 0.4932, 0.8026, 0.3312], ["O", 0.751, 0.0866, 0.8062], ["O", 0.9138, 0.5247, 0.7013], ["Sc", 0.1526, 0.923, 0.3766], ["Hf", 0.1997, 0.4425, 0.4347], ["O", 0.5521, 0.2439, 0.3897], ["O", 0.9581, 0.5233, 0.4781], ["Sc", 0.5249, 0.5451, 0.6609], ["O", 0.3027, 0.2344, 0.7421], ["O", 0.1733, 0.9016, 0.5434], ["H", 0.5214, 0.0061, 0.2228], ["H", 0.4626, 0.8352, 0.2979], ["H", 0.6258, 0.2706, 0.239], ["H", 0.8331, 0.973, 0.2515], ["H", 0.956, 0.5835, 0.8846], ["H", 0.61, 0.8096, 0.8632], ["H", 0.6702, 0.5279, 0.8885], ["H", 0.2139, 0.873, 0.8759]]}, "definitions": "The barrier for holes is the channel's valence edge less the insulator's, and that for electrons is the insulator's conduction edge less the channel's. By our own rule, the glass's valence edge passes over one filled level for every 20 anions, which in oxides usually puts it 0.2 to 0.7 eV under the highest, and with nitrogen can put it further. Its conduction edge passes over up to as many empty levels that are spread over fewer than ten atoms.", "run_times": ["r²SCAN and HSE06 on the channel in our DFT code, 2 runs (3 to 12 atoms): 24 to 45 s each on 16 vCPUs (AMD EPYC, Intel Xeon).", "melt, quench and vibrations of the glass with PET-MAD, 6 runs (87 atoms): 2,039 to 2,196 s each on 4 vCPUs (AMD EPYC).", "r²SCAN relaxation of the glass in our DFT code, 6 runs (87 atoms): 123 to 295 s each on 16 vCPUs (AMD EPYC, Intel Xeon).", "levels of the glass in our DFT code, once with HSE06 and twice with dielectric-dependent PBE0, 6 runs (87 atoms): 292 to 955 s each on 16 vCPUs (AMD EPYC, Intel Xeon).", "melt and quench of the film with PET-MAD, 16 runs (128 atoms): 948 to 3,147 s each on 4 vCPUs (AMD EPYC, Intel Xeon).", "relaxation of the sheet on the film with PET-MAD and D3, 16 runs (164 atoms): 314 to 752 s each on 4 vCPUs (AMD EPYC, Intel Xeon).", "r²SCAN+rVV10 relaxation of the stack in our DFT code, 16 runs (164 atoms): 110 to 326 s each on 16 vCPUs (AMD EPYC, Intel Xeon)."]}